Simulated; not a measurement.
{"formula": "Y4CoBi", "space_group": "P2_1/c", "property": "magnetic ground state among collinear orders", "method": {"name": "r²SCAN", "program": "dft", "known_error": "On metals of V to Ni other than oxides and halides in our tests, it told rightly whether a magnet has a net moment or is an antiferromagnet in 82 of 96, made strong magnets' net moments 14% too large on average, and gave moments to 13 of 22 that have no magnetic order. Its competing phases and elements may have used any of our builds. Put on one zero, their energies agreed within 0.13 meV per atom in nine of ten, but about one magnetic run in fifty ended in another state."}, "notes": ["The moments are spins alone, and a site's is that within a sphere whose radius is about 0.4 of its atom's shortest bond.", "A label such as Y1 counts that element's sites, in the structure's order.", "The values with spin–orbit coupling rest on a further run, with no atom moved and the spins started along c. All the others leave it out.", "The polarisation is averaged over about 0.1 eV.", "Moments that are too large can reverse the polarisation's sign, as they do in iron.", "r²SCAN puts the magnetic metals Cr, Fe and Co too low in energy beside many of their compounds, so one that has been made can seem unstable, most of all where that element is among its competing phases.", "In our tests r²SCAN made most magnetic metals' net moments too large, a few by over half. A weak moment can be several times too large, and even a large one may not be real."], "caution": "Some of these results are doubtful; see the notes after them.", "values": {"magnetic_order": "ferrimagnetic", "kind_of_order_is_decided_in_this_method": true, "net_moment_μB_per_formula_unit": 1.84, "magnetisation_T": 0.13, "site_moments_μB": {"Y1": 0.17, "Y4": 0.19, "Y5": 0.07, "Y3": 0.15, "Y6": 0.15, "Y7": 0.17, "Y2": 0.42, "Co1": 1.4, "Co2": -1.2}, "spin_polarisation_at_fermi_level_percent": 40, "with_spin_orbit": {"sizes_of_spin_moments_μB": {"Y": {"from": 0.02, "to": 0.42}, "Co": {"from": 1.19, "to": 1.39}}, "net_spin_moment_μB_per_formula_unit": 1.86}, "without_it_on_the_same_k_points": {"sizes_of_spin_moments_μB": {"Y": {"from": 0.02, "to": 0.42}, "Co": {"from": 1.2, "to": 1.4}}, "net_spin_moment_μB_per_formula_unit": 1.86}, "list_of_orders": [{"order": "parallel spins", "energy_meV_per_magnetic_atom": 0}, {"order": "spins opposed in none of the Co–Co pairs at 4.07 Å, all at 4.93 Å, all at 5.00 Å and none at 8.85 Å", "energy_meV_per_magnetic_atom": 4.4}, {"order": "spins opposed in none of the Co–Co pairs at 4.07 Å, half at 4.93 Å, half at 5.00 Å and half at 8.85 Å", "energy_meV_per_magnetic_atom": 8.4}, {"order": "spins opposed in none of the Co–Co pairs at 4.07 Å, none at 4.93 Å, all at 5.00 Å and half at 8.85 Å", "energy_meV_per_magnetic_atom": 15.8}, {"order": "the ground state's order (spins opposed in all of the Co–Co pairs at 4.07 Å, half at 4.93 Å, half at 5.00 Å and all at 8.85 Å)", "energy_meV_per_magnetic_atom": 16.5}]}, "structure": {"cell": {"a": 8.17, "b": 19.063, "c": 11.691, "beta": 134.2}, "sites": [["Y", "4e", 0.1392, 0.0664, 0.1172], ["Y", "4e", 0.1452, 0.7174, 0.627], ["Y", "4e", 0.2345, 0.6402, 0.3899], ["Y", "4e", 0.2394, 0.0483, 0.8717], ["Y", "4e", 0.2619, 0.5529, 0.1243], ["Y", "4e", 0.2878, 0.1407, 0.6322], ["Y", "4e", 0.3403, 0.2083, 0.3726], ["Y", "4e", 0.354, 0.562, 0.8673], ["Co", "4e", 0.1564, 0.0639, 0.3729], ["Co", "4e", 0.3979, 0.5418, 0.6314], ["Bi", "4e", 0.1016, 0.6894, 0.8772], ["Bi", "4e", 0.4003, 0.1917, 0.1231]], "relaxed_in": "r²SCAN", "starting_structure": "a calculated one from the Alexandria database"}, "ground_state": {"method": "r²SCAN", "program": "dft", "energy_above_hull_meV_per_atom": 54}, "notes_on_the_results": {"notes": ["By their coarse meshes of k-points, the list's energies can be several meV off.", "The crystal's relaxation began in space group Pnma with 24 atoms in the primitive cell, and didn't keep that symmetry.", "Spins are opposed in all of the Co1–Co2 pairs at 4.19 Å and in all at 4.27 Å.", "This is the lowest state found from 13 collinear starts. The list's distances and energies, per Co, are from rougher runs with fewer k-points, on the structure relaxed from parallel spins. With the two compared states relaxed and with the full k-points, this state lies 26 meV per Co below parallel spins. The list leaves out further states, from +20 up.", "This order ends lower than in the list, after a relaxation that strains the crystal by up to 2.8% and shifts atoms by up to 0.40 Å.", "It isn't a half-metal: the minority spin has a gap of 0.06 eV, but the Fermi level lies 0.15 eV above it."]}}